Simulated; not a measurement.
{"formula": "C15H19CoO", "space_group": "P-1", "property": "Bader charges", "method": {"name": "r²SCAN+rVV10, with Bader's analysis of the density", "program": "our DFT code", "known_error": "In our tests on over 100 crystals, our DFT code's and VASP's mean charges of an element differed by 0.01 e in the median, and by about 0.3 e at most, in perchlorates, where our DFT code's match a calculation with all the electrons."}, "notes": ["Sites are numbered by element in the order of the structure's list, and are given only where an element's atoms differ by 0.05 e or more.", "A Bader charge is not an oxidation state: in a salt it's usually smaller, and in an alloy it also counts how the atoms share the space.", "Our own script averages the atoms' charges, and gives any maximum of the density on a bond between two like atoms of a non-metal or metalloid to those atoms.", "The remaining notes are on the crystal's structure and ground state.", "In a crystal of molecules, the gap in r²SCAN+rVV10 was typically 35 to 45% narrower than by G₀W₀ in our tests."], "structure": {"cell": {"a": 7.372, "b": 8.35, "c": 11.555, "alpha": 92.63, "beta": 104.01, "gamma": 113.34}, "sites": [["Co", "2i", 0.1777, 0.3182, 0.2189], ["H", "2i", 0.0138, 0.3872, 0.8197], ["H", "2i", 0.0074, 0.1015, 0.7287], ["H", "2i", 0.0888, 0.6303, 0.338], ["H", "2i", 0.088, 0.8036, 0.5152], ["H", "2i", 0.0915, 0.1147, 0.8875], ["H", "2i", 0.1433, 0.1808, 0.4802], ["H", "2i", 0.1379, 0.3904, 0.499], ["H", "2i", 0.1549, 0.65, 0.0231], ["H", "2i", 0.1811, 0.4518, 0.7272], ["H", "2i", 0.1695, 0.8655, 0.0482], ["H", "2i", 0.2691, 0.1626, 0.8015], ["H", "2i", 0.3104, 0.4356, 0.0137], ["H", "2i", 0.3156, 0.9545, 0.2504], ["H", "2i", 0.3783, 0.8336, 0.0184], ["H", "2i", 0.3714, 0.1606, 0.0975], ["H", "2i", 0.3911, 0.6758, 0.2057], ["H", "2i", 0.419, 0.9673, 0.7342], ["H", "2i", 0.4972, 0.4473, 0.5927], ["H", "2i", 0.5169, 0.0562, 0.6128], ["C", "2i", 0.0086, 0.7514, 0.6795], ["C", "2i", 0.0387, 0.4506, 0.7407], ["C", "2i", 0.0502, 0.6316, 0.7588], ["C", "2i", 0.0495, 0.2539, 0.4531], ["C", "2i", 0.0742, 0.8866, 0.7852], ["C", "2i", 0.1162, 0.7662, 0.8639], ["C", "2i", 0.1123, 0.0753, 0.8017], ["C", "2i", 0.2094, 0.7798, 0.9948], ["C", "2i", 0.3617, 0.4247, 0.1077], ["C", "2i", 0.3916, 0.2784, 0.1519], ["C", "2i", 0.4075, 0.5531, 0.2091], ["C", "2i", 0.4593, 0.3172, 0.2821], ["C", "2i", 0.4667, 0.488, 0.3164], ["C", "2i", 0.4681, 0.0215, 0.3152], ["C", "2i", 0.4955, 0.7958, 0.6334], ["O", "2i", 0.427, 0.7422, 0.5241]], "relaxed_in": "r²SCAN+rVV10", "starting_structure": "a measured one from the Crystallography Open Database"}, "values": {"mean_charges_e": {"Co": 0.68, "H": 0.04, "C": -0.02, "O": -1.21}, "charges_of_unlike_sites_e": {"H1": 0.0, "H2": 0.03, "H3": 0.06, "H4": 0.03, "H5": 0.01, "H6": 0.03, "H7": 0.05, "H8": 0.03, "H9": 0.04, "H10": 0.01, "H11": 0.03, "H12": 0.07, "H13": 0.02, "H14": 0.01, "H15": 0.06, "H16": 0.07, "H17": 0.05, "H18": 0.13, "H19": 0.09, "C1": -0.12, "C2": 0.0, "C3": -0.12, "C4": 0.0, "C5": -0.14, "C6": -0.13, "C7": 0.0, "C8": 0.0, "C9": -0.15, "C10": -0.16, "C11": -0.15, "C12": -0.15, "C13": -0.15, "C14": -0.09, "C15": 1.02}, "mean_basin_volumes_Å3": {"Co": 11.2, "H": 6.8, "C": 9.9, "O": 18.7}}, "ground_state": {"method": "r²SCAN+rVV10", "program": "our DFT code", "energy_above_hull_meV_per_atom": 169, "magnetic_order": "none"}, "notes_on_the_results": {"notes": ["The remaining notes are on the crystal's structure and ground state.", "Its volume ends 5% smaller than in the measured structure from which it began. The calculation leaves out thermal and zero-point expansion."]}, "run_times": {"this_property": ["Our DFT code, r²SCAN+rVV10 single point with Bader charges (72 atoms, 75 k-points): 81 s on 16 vCPUs (Intel Xeon)."]}}